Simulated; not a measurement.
{"material": "Pd₂Si on O-terminated diamond(111)", "family": "contacts to diamond", "design": {"semiconductor": "diamond", "face": "(111)", "contact": "Pd2Si", "termination": "O"}, "name": "Pd₂Si on O-terminated diamond(111)", "semiconductor": "diamond", "semiconductor_face": "(111)", "contact": "Pd2Si", "contact_structure": "Fe₂P type", "contact_space_group": "P-62m", "spin": "none, so any magnetic order is left out", "terminating_element": "O", "segregated_element": null, "method": "Periodic cells of alternating semiconductor and contact, each with two interfaces and its own orientation of the contact, which takes the strain. The learned potential PET-MAD chose each cell's endings and arrangement. Our DFT code then relaxed all but the semiconductor's middle in r²SCAN (PAW, 480 eV). A barrier joins r²SCAN's Fermi level to the bulk's HSE06 band edges through the electrostatic potential in that middle, with spin–orbit coupling in the valence edge. It and the interface energy are means of the cell's two interfaces. The interface energy is against the bulk semiconductor and the strained contact, whose strain energy is the learned potential's, at the chemical potentials given, which are in the middle of any range that is left free, and against the pure element for any added atoms. That with no reservoir has each cell at the potentials that favour it least, of those that the two crystals allow. A relaxation has settled once its forces are under 0.12 eV/Å and the next step promises under 0.03 eV, or once they are under 0.35 eV/Å and two steps have gained under 0.03 eV.", "check_against_measurements": {"summary": "This method failed its comparison with measurements on such contacts. Against published hole barriers of 38 contacts on bare or terminated diamond, it was 0.62 eV off (root mean square), and 0.31 eV too high on average. The difference between two contacts or terminations was 0.66 eV off, which ties with the 0.67 eV of predicting none. Compounds and interface energies are unchecked. That comparison came before terminated faces were made to keep their order, and a rerun of most of those cases was no better. The calculated gap is 5.30 eV, against a measured 5.47 (as quoted by Baumann and Nemanich, Journal of Applied Physics 83, 2072, 1998). So these values are this method's, and aren't known to be a real contact's.", "properties": {}}, "notes": ["with one cell, the barrier is that of the arrangement found, and another search could give a different one", "the interface energy includes the added atoms' binding, against their own gas or crystal, so it can be negative", "every interface is clean and at 0 K; the search lets the outer 3 to 4 Å of each crystal mix, which for a reactive metal can take up most or all of the contact, as that may be only 11 Å thick", "the search is short and can miss the lowest arrangement, and the barriers have no image lowering or band bending", "the k-mesh is shifted to leave out the zone's centre, so states at a band's very edge aren't sampled; a negative barrier means that the Fermi level lies in the band, and its size is rough", "VASP supplied the band edges' small steps from the k-mesh to the true extrema, and the spin–orbit shift", "each face has one terminating atom for each of its outer atoms, and the search favoured arrangements that keep that layer on it under the contact"], "electron_barrier_eV": 3.73, "hole_barrier_eV": 1.56, "hse06_band_gap_eV": 5.3, "interface_energy_J_per_m2": -3.44, "interface_energy_with_no_reservoir_J_per_m2": -2.9, "values_are": "means over the cells", "cells_without_a_result": 0, "barrier_standard_error_eV": 0.52, "barrier_standard_error_is": "from the 0.52 eV by which such a contact's cells usually scatter", "chemical_potentials_against_the_elements_eV": {"C": 0.0, "Pd": -0.52, "Si": -1.04}, "cells": [{"contact_face": "(0001)", "contact_strains_percent": [2.9, 2.9], "area_angstrom2": 38.4, "formula": "C140O14Pd23Si14", "electron_barrier_eV": 3.73, "hole_barrier_eV": 1.56, "interface_energy_J_per_m2": -3.44, "rough_electron_barriers_at_the_semiconductors_upper_and_lower_faces_from_the_field_in_its_middle_eV": [4.06, 3.41], "k_mesh": [6, 6, 1], "largest_force_eV_per_angstrom": 0.187, "relaxation_settled": true, "thickest_mixed_layer_angstrom": 0.0, "contact_atoms": 37, "contact_atoms_over_3.6_angstrom_from_the_semiconductors": 31, "structure_from_the_learned_potential": {"lattice_angstrom": [[-1.259, 6.541, 0.0], [-5.035, -4.361, 0.0], [-0.786, -3.477, 37.576]], "species": ["Pd", "Pd", "Pd", "Pd", "Si", "Si", "Si", "O", "O", "O", "O", "O", "O", "O", "C", "C", "C", "C", "C", "C", "C", "C", "C", "C", "C", "C", "C", "C", "C", "C", "C", "C", "C", "C", "C", "C", "C", "C", "C", "C", "C", "C", "C", "C", "C", "C", "C", "C", "C", "C", "C", "C", "C", "C", "C", "C", "C", "C", "C", "C", "C", "C", "C", "C", "C", "C", "C", "C", "C", "C", "C", "C", "C", "C", "C", "C", "C", "C", "C", "C", "C", "C", "C", "C", "C", "C", "C", "C", "C", "C", "C", "C", "C", "C", "C", "C", "C", "C", "C", "C", "C", "C", "C", "C", "C", "C", "C", "C", "C", "C", "C", "C", "C", "C", "C", "C", "C", "C", "C", "C", "C", "C", "C", "C", "C", "C", "C", "C", "C", "C", "C", "C", "C", "C", "C", "C", "C", "C", "C", "C", "C", "C", "C", "C", "C", "C", "C", "C", "C", "C", "C", "C", "C", "C", "O", "O", "O", "O", "O", "O", "O", "Si", "Si", "Pd", "Pd", "Si", "Pd", "Pd", "Pd", "Pd", "Pd", "Si", "Si", "Si", "Pd", "Pd", "Pd", "Pd", "Pd", "Pd", "Si", "Si", "Si", "Pd", "Pd", "Pd", "Pd", "Pd", "Pd", "Si", "Si"], "cartesian_positions_angstrom": [[-0.56, 0.463, -12.794], [-4.963, -0.994, -12.709], [-3.124, 1.26, -12.27], [-2.531, 4.212, -12.265], [-1.405, 2.295, -10.921], [-3.721, -0.657, -10.754], [-6.169, 2.081, -10.72], [-2.541, -1.438, -9.926], [-1.214, 0.758, -9.923], [-5.05, -1.452, -9.911], [-5.019, 2.913, -9.908], [-2.515, 2.903, -9.881], [-1.278, 5.066, -9.87], [-3.804, 0.723, -9.868], [-2.525, -1.451, -8.505], [-2.514, 2.91, -8.482], [-5.028, 2.903, -8.494], [-1.258, 5.094, -8.463], [-3.777, 0.725, -8.463], [-1.25, 0.742, -8.455], [-5.046, -1.45, -8.446], [-3.776, 3.637, -7.982], [-1.263, -0.722, -7.972], [-2.515, 1.455, -7.964], [-1.262, 3.64, -7.951], [-5.03, 1.457, -7.95], [-5.027, -2.903, -7.954], [-3.776, -0.729, -7.951], [-3.777, 3.638, -6.433], [-1.264, -0.725, -6.424], [-2.514, 1.454, -6.423], [-1.259, 3.635, -6.412], [-5.032, 1.454, -6.419], [-5.03, -2.908, -6.417], [-3.779, -0.731, -6.412], [-2.52, 4.36, -5.908], [-5.034, -4.362, -5.905], [-1.257, 2.177, -5.902], [-2.519, 0.002, -5.904], [-3.773, 2.186, -5.909], [-5.037, 0.002, -5.9], [-3.772, -2.185, -5.902], [0.002, 0.001, -4.365], [-2.519, 4.363, -4.365], [-1.257, 2.182, -4.361], [-2.516, 0.002, -4.363], [-3.774, 2.185, -4.365], [-5.035, 0.003, -4.362], [-3.775, -2.18, -4.364], [-5.032, -1.451, -3.852], [-1.26, 5.089, -3.852], [-3.776, 0.731, -3.852], [-5.034, 2.911, -3.851], [-1.256, 0.727, -3.849], [-2.516, 2.91, -3.851], [-2.518, -1.453, -3.852], [-5.036, -1.454, -2.313], [-1.259, 5.088, -2.313], [-3.777, 0.727, -2.313], [-5.036, 2.907, -2.313], [-1.259, 0.727, -2.313], [-2.518, 2.907, -2.313], [-2.518, -1.454, -2.313], [-3.777, -0.727, -1.799], [-5.036, 1.454, -1.799], [-2.518, 1.454, -1.799], [-3.777, 3.634, -1.799], [-5.036, -2.907, -1.799], [-1.259, 3.634, -1.799], [-1.259, -0.727, -1.799], [-3.777, -0.727, -0.257], [-5.036, 1.454, -0.257], [-2.518, 1.454, -0.257], [-3.777, 3.634, -0.257], [-5.036, -2.907, -0.257], [-1.259, 3.634, -0.257], [-1.259, -0.727, -0.257], [-2.518, 0.0, 0.257], [-3.777, 2.18, 0.257], [-1.259, 2.18, 0.257], [-2.518, 4.361, 0.257], [-3.777, -2.18, 0.257], [-5.036, 0.0, 0.257], [-1.259, 6.541, 0.257], [-2.518, 0.0, 1.799], [-3.777, 2.18, 1.799], [-1.259, 2.18, 1.799], [-2.518, 4.361, 1.799], [-3.777, -2.18, 1.799], [-5.036, 0.0, 1.799], [-1.259, 6.541, 1.799], [-1.259, 0.727, 2.313], [-2.518, 2.907, 2.313], [-5.036, -1.454, 2.313], [-1.259, 5.088, 2.313], [-2.518, -1.454, 2.313], [-3.777, 0.727, 2.313], [-5.036, 2.907, 2.313], [-1.263, 0.727, 3.854], [-2.52, 2.906, 3.854], [-5.036, -1.451, 3.854], [-1.258, 5.09, 3.852], [-2.52, -1.454, 3.85], [-3.774, 0.728, 3.851], [-5.035, 2.909, 3.85], [-2.519, 1.454, 4.371], [-1.262, 3.636, 4.366], [-1.262, -0.728, 4.364], [-3.775, -0.726, 4.363], [-5.037, -2.907, 4.362], [-3.778, 3.637, 4.367], [-5.033, 1.455, 4.365], [-2.516, 1.452, 5.908], [-1.258, 3.631, 5.906], [-1.26, -0.731, 5.905], [-5.036, -2.908, 5.901], [-3.775, -0.727, 5.902], [-5.035, 1.45, 5.904], [-3.776, 3.632, 5.905], [-1.258, 2.178, 6.418], [-2.518, -0.001, 6.42], [-3.777, -2.181, 6.414], [-2.518, 4.357, 6.422], [-5.035, -0.003, 6.418], [-3.778, 2.177, 6.418], [-5.035, -4.362, 6.416], [-1.256, 2.175, 7.952], [-2.518, -0.003, 7.961], [-3.778, -2.18, 7.953], [0.002, -0.002, 7.954], [-2.517, 4.36, 7.961], [-3.778, 2.178, 7.955], [-5.037, -0.003, 7.959], [-5.035, 2.908, 8.466], [-2.513, 2.902, 8.466], [-1.257, 0.724, 8.469], [-5.034, -1.457, 8.477], [-1.256, 5.087, 8.471], [-2.522, -1.454, 8.477], [-3.779, 0.724, 8.478], [-5.034, 2.906, 9.999], [-2.513, 2.904, 9.996], [-1.259, 0.724, 10.004], [-1.254, 5.083, 10.01], [-5.037, -1.458, 10.013], [-2.516, -1.46, 10.022], [-3.778, 0.731, 10.023], [-1.259, -0.732, 10.511], [-3.773, 3.628, 10.513], [-5.031, -2.904, 10.524], [-2.519, 1.449, 10.536], [-1.255, 3.63, 10.535], [-5.036, 1.455, 10.543], [-3.774, -0.73, 10.597], [-3.77, 3.594, 11.913], [-1.248, -0.717, 11.922], [-3.877, -0.682, 11.92], [-5.032, -2.882, 11.924], [-1.267, 3.646, 11.94], [-2.513, 1.433, 11.948], [-5.034, 1.466, 11.959], [-5.028, -4.323, 12.685], [-2.494, 2.887, 12.7], [-2.77, -1.234, 13.531], [-0.582, 0.15, 14.909], [-3.938, -2.511, 14.932], [-2.75, 3.25, 14.981], [-4.565, 0.227, 15.067], [-0.558, 2.464, 16.604], [-2.545, -1.186, 16.485], [-4.786, 2.426, 16.774], [-1.354, 4.85, 16.594], [-2.674, 1.204, 16.303], [-3.844, -2.289, 18.276], [-4.326, 0.131, 18.281], [-0.904, 0.225, 18.268], [-2.609, 3.442, 18.25], [-0.535, 2.527, 19.947], [-2.547, -1.239, 20.042], [-4.793, 2.434, 19.84], [-1.352, 4.889, 19.875], [-2.626, 1.242, 19.855], [-3.899, -2.492, 21.672], [-4.426, 0.221, 21.54], [-0.728, 0.21, 21.592], [-2.72, 3.202, 21.612], [-0.549, 2.546, 23.229], [-2.587, -1.158, 23.136], [-4.767, 2.312, 23.348], [-1.34, 4.843, 23.101], [-2.576, 1.249, 23.19]]}, "structure_relaxed_in_r2scan": {"lattice_angstrom": [[-1.259, 6.541, 0.0], [-5.035, -4.361, 0.0], [-0.817, -3.415, 37.618]], "species": ["Pd", "Pd", "Pd", "Pd", "Si", "Si", "Si", "O", "O", "O", "O", "O", "O", "O", "C", "C", "C", "C", "C", "C", "C", "C", "C", "C", "C", "C", "C", "C", "C", "C", "C", "C", "C", "C", "C", "C", "C", "C", "C", "C", "C", "C", "C", "C", "C", "C", "C", "C", "C", "C", "C", "C", "C", "C", "C", "C", "C", "C", "C", "C", "C", "C", "C", "C", "C", "C", "C", "C", "C", "C", "C", "C", "C", "C", "C", "C", "C", "C", "C", "C", "C", "C", "C", "C", "C", "C", "C", "C", "C", "C", "C", "C", "C", "C", "C", "C", "C", "C", "C", "C", "C", "C", "C", "C", "C", "C", "C", "C", "C", "C", "C", "C", "C", "C", "C", "C", "C", "C", "C", "C", "C", "C", "C", "C", "C", "C", "C", "C", "C", "C", "C", "C", "C", "C", "C", "C", "C", "C", "C", "C", "C", "C", "C", "C", "C", "C", "C", "C", "C", "C", "C", "C", "C", "C", "O", "O", "O", "O", "O", "O", "O", "Si", "Si", "Pd", "Pd", "Si", "Pd", "Pd", "Pd", "Pd", "Pd", "Si", "Si", "Si", "Pd", "Pd", "Pd", "Pd", "Pd", "Pd", "Si", "Si", "Si", "Pd", "Pd", "Pd", "Pd", "Pd", "Pd", "Si", "Si"], "cartesian_positions_angstrom": [[-0.507, 0.42, -12.836], [-4.922, -0.995, -12.751], [-3.054, 1.241, -12.35], [-2.512, 4.134, -12.356], [-1.397, 2.292, -10.919], [-3.699, -0.647, -10.784], [-6.171, 2.066, -10.738], [-2.54, -1.442, -9.926], [-1.209, 0.762, -9.922], [-5.046, -1.445, -9.913], [-5.036, 2.894, -9.894], [-2.511, 2.894, -9.882], [-1.278, 5.066, -9.863], [-3.794, 0.712, -9.861], [-2.529, -1.449, -8.513], [-2.515, 2.908, -8.493], [-5.033, 2.901, -8.495], [-1.26, 5.092, -8.468], [-3.78, 0.722, -8.469], [-1.253, 0.741, -8.463], [-5.042, -1.454, -8.456], [-3.777, 3.636, -7.995], [-1.266, -0.723, -7.979], [-2.518, 1.457, -7.968], [-1.261, 3.637, -7.964], [-5.032, 1.454, -7.952], [-5.032, -2.905, -7.957], [-3.78, -0.728, -7.961], [-3.778, 3.636, -6.439], [-1.264, -0.724, -6.429], [-2.519, 1.453, -6.424], [-1.261, 3.638, -6.423], [-5.035, 1.455, -6.418], [-5.034, -2.904, -6.416], [-3.778, -0.73, -6.423], [-2.522, 4.362, -5.914], [-5.037, -4.36, -5.909], [-1.262, 2.183, -5.909], [-2.52, -0.001, -5.91], [-3.776, 2.185, -5.912], [-5.035, -0.0, -5.907], [-3.773, -2.18, -5.908], [0.0, 0.001, -4.367], [-2.52, 4.362, -4.369], [-1.258, 2.183, -4.369], [-2.521, 0.002, -4.369], [-3.778, 2.181, -4.37], [-5.036, -0.002, -4.368], [-3.777, -2.179, -4.368], [-5.035, -1.454, -3.852], [-1.259, 5.087, -3.855], [-3.779, 0.727, -3.854], [-5.034, 2.91, -3.854], [-1.26, 0.728, -3.855], [-2.518, 2.907, -3.856], [-2.518, -1.452, -3.854], [-5.036, -1.454, -2.313], [-1.259, 5.088, -2.313], [-3.777, 0.727, -2.313], [-5.036, 2.907, -2.313], [-1.259, 0.727, -2.313], [-2.518, 2.907, -2.313], [-2.518, -1.454, -2.313], [-3.777, -0.727, -1.799], [-5.036, 1.454, -1.799], [-2.518, 1.454, -1.799], [-3.777, 3.634, -1.799], [-5.036, -2.907, -1.799], [-1.259, 3.634, -1.799], [-1.259, -0.727, -1.799], [-3.777, -0.727, -0.257], [-5.036, 1.454, -0.257], [-2.518, 1.454, -0.257], [-3.777, 3.634, -0.257], [-5.036, -2.907, -0.257], [-1.259, 3.634, -0.257], [-1.259, -0.727, -0.257], [-2.518, 0.0, 0.257], [-3.777, 2.18, 0.257], [-1.259, 2.18, 0.257], [-2.518, 4.361, 0.257], [-3.777, -2.18, 0.257], [-5.036, 0.0, 0.257], [-1.259, 6.541, 0.257], [-2.518, 0.0, 1.799], [-3.777, 2.18, 1.799], [-1.259, 2.18, 1.799], [-2.518, 4.361, 1.799], [-3.777, -2.18, 1.799], [-5.036, 0.0, 1.799], [-1.259, 6.541, 1.799], [-1.259, 0.727, 2.313], [-2.518, 2.907, 2.313], [-5.036, -1.454, 2.313], [-1.259, 5.088, 2.313], [-2.518, -1.454, 2.313], [-3.777, 0.727, 2.313], [-5.036, 2.907, 2.313], [-1.259, 0.728, 3.855], [-2.52, 2.91, 3.854], [-5.036, -1.454, 3.854], [-1.26, 5.088, 3.855], [-2.517, -1.455, 3.853], [-3.776, 0.725, 3.853], [-5.036, 2.904, 3.855], [-2.519, 1.455, 4.366], [-1.259, 3.634, 4.368], [-1.26, -0.726, 4.369], [-3.775, -0.729, 4.368], [-5.034, -2.907, 4.37], [-3.779, 3.634, 4.37], [-5.034, 1.45, 4.371], [-2.519, 1.453, 5.907], [-1.256, 3.633, 5.911], [-1.261, -0.726, 5.911], [-5.036, -2.909, 5.912], [-3.78, -0.728, 5.909], [-5.034, 1.453, 5.912], [-3.778, 3.632, 5.911], [-1.26, 2.179, 6.423], [-2.522, -0.0, 6.423], [-3.776, -2.18, 6.423], [-2.517, 4.36, 6.42], [-5.034, 0.001, 6.43], [-3.775, 2.179, 6.426], [-5.035, -4.364, 6.424], [-1.257, 2.181, 7.962], [-2.52, -0.002, 7.966], [-3.776, -2.182, 7.965], [-0.003, -0.001, 7.964], [-2.519, 4.36, 7.962], [-3.778, 2.177, 7.966], [-5.032, 0.0, 7.973], [-5.036, 2.906, 8.478], [-2.517, 2.905, 8.471], [-1.263, 0.729, 8.476], [-5.031, -1.454, 8.486], [-1.258, 5.085, 8.479], [-2.521, -1.453, 8.487], [-3.775, 0.726, 8.494], [-5.03, 2.908, 10.014], [-2.512, 2.902, 10.003], [-1.263, 0.726, 10.011], [-1.257, 5.083, 10.02], [-5.04, -1.458, 10.028], [-2.514, -1.458, 10.035], [-3.78, 0.728, 10.041], [-1.261, -0.724, 10.525], [-3.77, 3.632, 10.525], [-5.034, -2.904, 10.528], [-2.52, 1.454, 10.541], [-1.261, 3.632, 10.548], [-5.039, 1.458, 10.553], [-3.779, -0.723, 10.601], [-3.746, 3.595, 11.928], [-1.258, -0.71, 11.931], [-3.9, -0.683, 11.935], [-5.032, -2.889, 11.922], [-1.259, 3.626, 11.948], [-2.515, 1.424, 11.946], [-5.041, 1.466, 11.959], [-5.028, -4.326, 12.694], [-2.477, 2.859, 12.729], [-2.768, -1.286, 13.476], [-0.543, 0.121, 14.92], [-3.91, -2.538, 14.942], [-2.746, 3.249, 15.003], [-4.43, 0.296, 15.076], [-0.507, 2.512, 16.56], [-2.518, -1.171, 16.475], [-4.78, 2.435, 16.824], [-1.318, 4.868, 16.594], [-2.62, 1.249, 16.425], [-3.822, -2.26, 18.272], [-4.313, 0.136, 18.263], [-0.915, 0.31, 18.22], [-2.59, 3.479, 18.226], [-0.539, 2.561, 19.942], [-2.506, -1.172, 20.021], [-4.793, 2.426, 19.819], [-1.343, 4.905, 19.88], [-2.627, 1.294, 19.831], [-3.878, -2.461, 21.655], [-4.414, 0.215, 21.565], [-0.669, 0.226, 21.613], [-2.74, 3.216, 21.638], [-0.545, 2.547, 23.219], [-2.529, -1.143, 23.106], [-4.764, 2.319, 23.358], [-1.325, 4.849, 23.059], [-2.565, 1.243, 23.134]]}}], "notes_on_the_results": {"notes": ["the search could add or remove atoms at the chemical potentials given, as if from a reservoir, and the interface energy includes what that gained; had the two crystals been their only source, with pure elements left over, the same cells would give −2.90 J/m², or less if those elements reacted in turn"]}, "run_times": ["structure search with the learned potential PET-MAD (191 atoms): 1,638 s on 16 vCPUs (AMD EPYC).", "r²SCAN relaxation in our DFT code (191 atoms): 389 s on 16 vCPUs (Intel Xeon).", "r²SCAN single point in our DFT code (191 atoms): 1,300 s on 16 vCPUs (Intel Xeon)."]}